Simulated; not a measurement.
{"formula": "Ca7ZrN6", "space_group": "Ibam", "property": "relaxed structure and formation energy", "method": {"name": "r²SCAN", "program": "dft", "known_error": "On compounds other than oxides and halides in our tests, it missed measured formation enthalpies by 0.06 eV per atom and volumes by 1.6% on average. Its competing phases and elements may have used any of our builds. Put on one zero, their energies agreed within 0.13 meV per atom in nine of ten, but about one magnetic run in fifty ended in another state."}, "notes": ["A learned potential took the relaxation's first steps, and DFT finished it. No distortion of lower symmetry was looked for, except any that an order of spins or orbitals brings, so the crystal may be unstable against one.", "The hull is built from a list of measured and predicted phases of these elements, in the same method. Most of those were relaxed by a learned potential and then loosely by DFT, which in a few left the potential's cell as it was.", "In our tests the cohesive energies of 22 transition metals missed by 0.4 eV per atom on average, and a compound carries its elements' errors in proportion.", "A label such as Ca1 counts that element's sites, in the structure's order.", "The formation energy is relative to fcc Ca, ω-Zr (lower in r²SCAN than its usual form) and N₂ molecules.", "Our list of phases has no other structure of this formula, so none was compared.", "The relaxed crystal is itself among the listed phases, one from the Materials Project.", "The gap in r²SCAN is typically 20 to 30% too narrow, by our tests."], "structure": {"cell": {"a": 6.361, "b": 11.737, "c": 12.959}, "sites": [["Ca", "4a", 0, 0, 0.25], ["Ca", "8j", 0.2173, 0.0431, 0], ["Ca", "16k", 0.1125, 0.2724, 0.1217], ["Zr", "4b", 0.5, 0, 0.25], ["N", "8j", 0.1218, 0.8433, 0], ["N", "16k", 0.2003, 0.3914, 0.3286]], "relaxed_in": "r²SCAN", "before_relaxation": {"source": "a calculated one from the Materials Project", "space_group": "Ibam", "cell": {"a": 6.396, "b": 11.794, "c": 13.075}, "sites": [["Ca", "4a", 0, 0, 0.25], ["Ca", "8j", 0.2191, 0.0421, 0], ["Ca", "16k", 0.1128, 0.2721, 0.1213], ["Zr", "4b", 0.5, 0, 0.25], ["N", "8j", 0.121, 0.843, 0], ["N", "16k", 0.2008, 0.3914, 0.3293]]}}, "values": {"formation_energy_eV_per_atom": -1.132, "energy_above_hull_meV_per_atom": 58, "cohesive_energy_eV_per_atom": 4.63, "band_gap_eV": 1.6, "gap_is_direct": false, "least_direct_gap_eV": 1.7, "density_g_per_cm3": 3.13, "volume_Å3_per_atom": 17.28, "magnetic_order": "none", "dimensions_of_bonding": 3, "is_polar": false, "nearest_neighbours_Å": {"Zr–N": 2.07, "Ca–N": 2.35}, "neighbours": {"Ca1": "4 N at 2.51 Å [CaN₄, with angles of 81, 119 and 132°]", "Ca2": "4 N (2 at 2.41, 1 at 2.42 and 1 at 2.54 Å) [CaN₄, with angles of 91, 107, 111 and 135°]", "Ca3": "5 N (4 at 2.35 to 2.56 and 1 at 3.07 Å) [distorted CaN₅ square pyramid]", "Zr": "4 N at 2.07 Å [ZrN₄ tetrahedron, angles 104 to 121°]", "N1": "6 Ca at 2.42 to 2.56 Å", "N2": "1 Zr at 2.07 Å and 5 Ca (4 at 2.35 to 2.52 and 1 at 3.07 Å)"}, "shortest_distances_of_other_pairs_Å": {"Ca–Ca": 2.94, "Ca–Zr": 3.18}, "lowest_mixture_of_other_formulas": [{"formula": "Ca4ZrN4", "space_group": "P-1", "share_of_atoms": 0.643, "formation_energy_eV_per_atom": -1.322, "structure_is_from": "the Materials Project"}, {"formula": "Ca3N2", "space_group": "Ia-3", "share_of_atoms": 0.357, "formation_energy_eV_per_atom": -0.953, "structure_is_from": "the Materials Project"}], "energy_above_that_mixture_meV_per_atom": 58}, "notes_on_the_results": {"notes": ["Through its 4 N, Ca1 shares edges with 2 Zr, and corners with 16 Ca (Ca–N–Ca 91 to 171°). Through its 4 N, Ca2 shares edges with 3 Ca, and corners with 12 Ca (Ca–N–Ca 93 to 171°) and 2 Zr. Through its 5 N, Ca3 shares edges with 6 Ca and 1 Zr, and corners with 10 Ca (Ca–N–Ca 91 to 171°) and 1 Zr. Through its 4 N, Zr shares edges with 6 Ca, and corners with 8 Ca.", "No moments survive from a start with parallel spins.", "The band gap is indirect, from a point near k = (0, 0.86, 0) to Γ. The least direct gap lies at Γ. Here k is in the reciprocal axes of the conventional cell."]}, "run_times": {"relaxation_and_ground_state": ["The learned potential PET-MAD, first guess at the structure, which DFT may not use (28 atoms): 14 s on 4 vCPUs (Intel Xeon).", "r²SCAN single point (28 atoms, 24 k-points, spin-polarised): 26 s on 4 vCPUs (AMD EPYC).", "r²SCAN single point (28 atoms, 96 k-points): 12 s on 16 vCPUs (AMD EPYC).", "r²SCAN relaxation (28 atoms, 24 k-points, 6 steps): 8 s on 16 vCPUs (AMD EPYC).", "r²SCAN single point with band energies (28 atoms, 24 k-points, bands at 48 k-points): 13 s on 16 vCPUs (AMD EPYC).", "r²SCAN single point with band energies, 2 runs (28 atoms, 24 k-points): 17 s (bands at 6 k-points) and 19 s (bands at 8 k-points) on 4 vCPUs (AMD EPYC).", "Together these used 14 vCPU-minutes."]}}